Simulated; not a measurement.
{"formula": "Ba3AlO", "space_group": "Pm-3m", "property": "surface energy and work function", "of": {"face": "(1 1 1)", "terminations": ["O, with Ba3Al at 1.57 Å beneath it as cut", "Ba3Al, with O at 1.57 Å beneath it as cut"]}, "method": {"name": "r²SCAN+rVV10 on a slab", "program": "dft", "known_error": "In our r²SCAN tests on four faces of Fe and Ni, work functions were 0.25 to 1.0 eV too low, and Fe's mean surface energy matched measurement; other magnets' are untested."}, "notes": ["The slab was started in the crystal's magnetic order, and no other was tried at the face.", "The surface stress is rough: in our test on one face of a metal, it went from 0.8 to 1.9 N/m with the mesh and the thickness.", "The moments are sizes, for each element's outermost atoms, however deep those lie. Each is within a sphere whose radius is about 0.4 of its atom's shortest bond, so a change in that bond at the face changes the value by that alone.", "The cut breaks 11.7 Ba–Al (3.85 Å) and 5.8 Ba–O (2.72 Å) bonds per nm², for the two new faces together.", "The slab's two sides differ, so its energy and stress are their means, and any pair of numbers is in the order of the terminations.", "The slab is bare and stoichiometric. A learned potential (PET-OMat) chose its cut and starting positions, from which r²SCAN+rVV10 relaxed it, with its middle held. A reconstruction may have been missed, and no other thickness was tried."], "caution": "The crystal's structure or ground state is in some doubt; see the notes after the results.", "structure": {"cell": {"a": 5.442}, "sites": [["Ba", "3c", 0, 0.5, 0.5], ["Al", "1a", 0, 0, 0], ["O", "1b", 0.5, 0.5, 0.5]], "relaxed_in": "r²SCAN+rVV10", "starting_structure": "a calculated one from the Alexandria database", "slab": {"atoms": 20, "thickness_A": 12.6, "surface_cell": {"a": 7.7, "b": 7.7, "gamma": 60.0}}}, "values": {"mean_surface_energy_J_per_m2": 0.74, "work_function_eV": [2.51, 2.89], "mean_tensile_surface_stress_averaged_over_directions_N_per_m": -0.1, "outer_atoms_move_out_from_slab_middle_A": [{"O": -0.71}, {"Ba": -0.03, "Al": -0.28}], "moment_within_spheres_of_topmost_atoms_μB": [{"Al": 0.52}, {"Al": 0.05}], "their_moment_within_spheres_in_the_crystal_μB": [{"Al": 0.31}, {"Al": 0.31}]}, "ground_state": {"method": "r²SCAN+rVV10", "program": "dft", "energy_above_hull_meV_per_atom": 17, "magnetic_order": "ferromagnetic"}, "notes_on_the_results": {"notes": ["Another cut of this face gives 0.72 J/m².", "The remaining notes are on the crystal's structure and ground state.", "DFT often gives a metal weak moments that the real one lacks, so this one's may not be real."]}, "run_times": {"this_property": ["The learned potential PET-OMat, first guess at the structure, which DFT may not use (5 atoms): 11 s on 4 vCPUs (AMD EPYC).", "The learned potential PET-OMat, screening and relaxations of candidate slabs, 3 runs (at most 96 atoms): from 29 s (1 face) to 1.9 min (7 faces) on 16 vCPUs, summing to 3.2 min.", "r²SCAN+rVV10 relaxation in a fixed cell, 5 runs (spin-polarised, cell with vacuum): from 32 s (10 atoms, 49 k-points, 5 steps) to 5.0 min (40 atoms, 15 k-points, 5 steps) on 16 vCPUs, summing to 9.5 min.", "r²SCAN+rVV10 single point, 7 runs (spin-polarised): from 19 s (10 atoms, 100 k-points, cell with vacuum) to 3.5 min (40 atoms, 40 k-points, cell with vacuum) on 16 vCPUs, summing to 12 min.", "r²SCAN+rVV10 single point, 3 runs (5 atoms, spin-polarised): from 40 s (1,200 k-points) to 1.8 min (1,344 k-points) on 4 vCPUs (Intel Xeon), summing to 4.0 min.", "Together these used 6.7 vCPU-hours.", "These runs were for 5 cuts of its faces together."]}}